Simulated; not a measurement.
{"formula": "Sr2Cu2TeSF2", "space_group": "P4mm", "property": "relaxed structure and formation energy", "method": {"name": "r²SCAN", "program": "dft", "known_error": "On compounds other than oxides and halides in our tests, it missed measured formation enthalpies by 0.06 eV per atom and volumes by 1.6% on average. Its competing phases and elements may have used one too. Put on one zero, their energies agreed within 0.13 meV per atom in nine of ten, but about one magnetic run in fifty ended in another state."}, "notes": ["A learned potential took the relaxation's first steps, and DFT finished it. No distortion of lower symmetry was looked for, except any that an order of spins or orbitals brings, so the crystal may be unstable against one.", "The values with spin–orbit coupling rest on a further run, with no atom moved. All the others leave it out.", "The hull is built from a list of measured and predicted phases of these elements, in the same method. Most of those were relaxed by a learned potential and then loosely by DFT, which in a few left the potential's cell as it was.", "In our tests the cohesive energies of 22 transition metals missed by 0.4 eV per atom on average, and a compound carries its elements' errors in proportion.", "A label such as Sr1 counts that element's sites, in the structure's order.", "Our list of phases has no other structure of this formula, so none was compared.", "r²SCAN puts Cu's and Ag's filled d levels too high, so such a compound's gap is typically 0.6 to 1.1 eV too narrow, and can close.", "With spin–orbit coupling a gap in r²SCAN is usually too narrow, so it needn't be nearer the real one than the gap without."], "values": {"formation_energy_eV_per_atom": -2.195, "energy_above_hull_meV_per_atom": 39, "cohesive_energy_eV_per_atom": 4.49, "band_gap_eV": 1.67, "gap_is_direct": true, "least_direct_gap_eV": 1.67, "density_g_per_cm3": 5.54, "volume_Å3_per_atom": 18.75, "magnetic_order": "none", "formation_energy_with_spin_orbit_eV_per_atom": -2.192, "band_gap_with_spin_orbit_eV": 1.56, "least_direct_gap_with_spin_orbit_eV": 1.56, "dimensions_of_bonding": 3, "is_polar": true, "nearest_neighbours_Å": {"Cu–S": 2.41, "Sr–F": 2.47, "Cu–Te": 2.67}, "neighbours": {"Sr1": "4 F at 2.48 Å and 4 S at 3.22 Å", "Sr2": "4 F at 2.47 Å and 4 Te at 3.38 Å [SrF₄Te₄ square antiprism]", "Cu": "2 S at 2.41 Å (115° apart), 2 Te at 2.67 Å and 4 Cu at 2.88 Å [CuS₂Te₂ tetrahedron, angles 100 to 115°]", "Te": "4 Cu at 2.67 Å and 4 Sr at 3.38 Å", "S": "4 Cu at 2.41 Å and 4 Sr at 3.22 Å", "F": "4 Sr (2 at 2.47 and 2 at 2.48 Å)"}, "shortest_distances_of_other_pairs_Å": {"Sr–Cu": 3.41}, "lowest_mixture_of_other_formulas": [{"formula": "SrF2", "space_group": "Fm-3m", "share_of_atoms": 0.375, "formation_energy_eV_per_atom": -4.24, "structure_is_from": "the Materials Project"}, {"formula": "Cu7Te4", "space_group": "P-3m1", "share_of_atoms": 0.344, "formation_energy_eV_per_atom": -0.081, "structure_is_from": "OQMD"}, {"formula": "SrS", "space_group": "Fm-3m", "share_of_atoms": 0.25, "formation_energy_eV_per_atom": -2.464, "structure_is_from": "the Materials Project"}, {"formula": "Cu", "share_of_atoms": 0.031}], "energy_above_that_mixture_meV_per_atom": 39}, "structure": {"cell": {"a": 4.077, "c": 9.024}, "sites": [["Sr", "1a", 0, 0, 0], ["Sr", "1b", 0.5, 0.5, 0.3121], ["Cu", "2c", 0.5, 0, 0.6976], ["Te", "1a", 0, 0, 0.5072], ["S", "1b", 0.5, 0.5, 0.8406], ["F", "2c", 0.5, 0, 0.1573]], "relaxed_in": "r²SCAN", "before_relaxation": {"source": "a calculated one from the Open Quantum Materials Database", "space_group": "P4mm", "cell": {"a": 4.065, "c": 8.921}, "sites": [["Sr", "1a", 0, 0, 0], ["Sr", "1b", 0.5, 0.5, 0.3169], ["Cu", "2c", 0.5, 0, 0.6983], ["Te", "1a", 0, 0, 0.5061], ["S", "1b", 0.5, 0.5, 0.844], ["F", "2c", 0.5, 0, 0.1596]]}}, "notes_on_the_results": {"notes": ["Through its 4 S and 4 F, Sr1 shares faces with 4 Sr, edges with 4 Sr and 4 Cu, and corners with 4 Sr and 8 Cu. Through its 4 Te and 4 F, Sr2 shares faces with 4 Sr, edges with 4 Sr and 4 Cu, and corners with 4 Sr and 8 Cu. Through its 2 Te and 2 S, Cu shares edges with 4 Sr and 4 Cu, and corners with 8 Sr and 4 Cu (Cu–Te/S–Cu 100 to 115°).", "The formation energy is relative to fcc Sr (ferromagnetic in r²SCAN, unlike the real metal; the moments lower that metal by about 8 meV per Sr atom), fcc Cu, trigonal Te, orthorhombic S₈ and F₂ molecules.", "No moments survive from a start with parallel spins.", "The band gap is direct, at Γ."]}, "run_times": {"relaxation_and_ground_state": ["The learned potential PET-MAD, first guess at the structure, which DFT may not use (8 atoms): 16 s on 4 vCPUs (AMD EPYC).", "r²SCAN single point, 3 runs (8 atoms): from 6 s (75 k-points) to 18 s (256 k-points) on 4 vCPUs (AMD EPYC), summing to 37 s.", "r²SCAN relaxation (8 atoms, 64 k-points, 6 steps): 17 s on 4 vCPUs (AMD EPYC).", "r²SCAN single point with band energies, 2 runs (8 atoms, 64 k-points): 8 s (bands at 3 k-points) and 21 s (bands at 63 k-points) on 4 vCPUs.", "r²SCAN+SOC single point with band energies (8 atoms, 75 k-points, bands at 10 k-points): 20 s on 4 vCPUs (AMD EPYC).", "r²SCAN+SOC single point with band energies (8 atoms, 75 k-points, with a search for the band edges over many further k-points): 7 s on 16 vCPUs (AMD EPYC).", "Together these used 9.8 vCPU-minutes."]}}